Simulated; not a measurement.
{"formula": "V4Pd5", "space_group": "I4/mmm", "property": "electric field gradients and quadrupole couplings", "method": {"name": "r²SCAN", "program": "our DFT code", "known_error": "In our tests on 74 crystals, none a known magnet or with a U, 83 quadrupole couplings lay typically 10% from the measured ones, but small ones can be far off, and in four salts with nearly degenerate d orbitals Fe's Mössbauer splittings were mostly 1.6 to 3 times too large."}, "notes": ["The gradients are for atoms at rest. Vzz is the tensor's principal value of largest size. A coupling is the size of eQVzz/h, for the isotope's tabulated quadrupole moment Q (Stone, IAEA, INDC(NDS)-0833, 2021). A site's number counts its element's sites in the structure's order.", "The remaining notes are on the crystal's structure and ground state.", "r²SCAN can give a metal moments that are too large, or that the real one lacks, and can choose the wrong order.", "r²SCAN's large moments on V made several metals' volumes over 5% too large in our tests."], "caution": "Some of these results are doubtful; see the notes after them.", "values": {"sites": {"V": {"Vzz_1e21_V_per_m2": 1.35, "asymmetry": 0.04, "isotope": "51V", "quadrupole_coupling_size_MHz": 1.7, "highest_NQR_line_MHz": 0.365}, "Pd1": {"Vzz_1e21_V_per_m2": -7.18, "asymmetry": 0.08, "isotope": "105Pd", "quadrupole_coupling_size_MHz": 115, "highest_NQR_line_MHz": 34.3}, "Pd2": {"Vzz_1e21_V_per_m2": -4.79, "asymmetry": 0.73, "isotope": "105Pd", "quadrupole_coupling_size_MHz": 76.5, "highest_NQR_line_MHz": 21.2}}}, "structure": {"cell": {"a": 8.263, "c": 3.806}, "sites": [["V", "8i", 0.3355, 0, 0], ["Pd", "2a", 0, 0, 0], ["Pd", "8h", 0.3318, 0.3318, 0]], "relaxed_in": "r²SCAN", "starting_structure": "a calculated one from the Alexandria database"}, "ground_state": {"method": "r²SCAN", "program": "our DFT code", "energy_above_hull_meV_per_atom": 42, "magnetic_order": "antiferromagnetic"}, "notes_on_the_results": {"notes": ["Among the atoms of V, Vzz lies along 4 different directions.", "By Löwdin's projections, V's d orbitals hold 3.82 electrons, and dxy + dx²−y² − (dxz + dyz)/2 − dz² is +0.07, with z along the axis of Vzz. These counts move charge from anions to cations, so they compare only between sites with like neighbours, and to about 0.03 electron. A positive imbalance makes Vzz more positive, but uneven p orbitals, which aren't counted, often outweigh it.", "The gradient at Pd1 and Pd2 is what is left of large parts that cancel. In our repeats of gradients over 0.3 × 10²¹ V/m² that passed our other checks, our DFT code's and VASP's sizes differed by over a quarter at 3 of 36 sites of Pd and 12 of 55 of Pt.", "At Pd1 and Pd2, a coarser mesh of k-points may change the gradient by up to a quarter, or by 0.04 × 10²¹ V/m² where it is small.", "The gradients are those of the magnetic state, whose order, uneven filling of the orbitals or slight distortion can give a site a gradient or an asymmetry that the structure's symmetry forbids. Where it makes a site's atoms differ, the largest is given. Vzz runs from +1.10 to +1.35 at V and from −4.79 to −4.61 at Pd2. An NQR line leaves out the hyperfine field of that order, which would split it.", "The remaining notes are on the crystal's structure and ground state.", "A non-collinear magnetic order, of which none was calculated, is likely to be lower.", "In its magnetic order, a distortion shifts atoms by up to 0.02 Å, which is averaged out in the structure that is given."]}, "run_times": {"this_property": ["Our DFT code, r²SCAN single point with electric field gradients, 2 runs (18 atoms, spin-polarised): 86 s (324 k-points) and 3.4 min (768 k-points) on 16 vCPUs (AMD EPYC).", "Our DFT code, r²SCAN single point (18 atoms, 324 k-points, spin-polarised): 94 s on 16 vCPUs (AMD EPYC).", "Together these used 1.7 vCPU-hours."]}}